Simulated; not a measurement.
{"formula": "CrPd9In2", "space_group": "P4/mmm", "property": "relaxed structure and formation energy", "method": {"name": "r²SCAN", "program": "dft", "known_error": "On magnetic metals in our tests, it missed measured formation enthalpies by 0.08 eV per atom and volumes by 2% on average. Its competing phases and elements may have used any of our builds. Put on one zero, their energies agreed within 0.13 meV per atom in nine of ten, but about one magnetic run in fifty ended in another state."}, "notes": ["A learned potential took the relaxation's first steps, and DFT finished it. No distortion of lower symmetry was looked for, except any that an order of spins or orbitals brings, so the crystal may be unstable against one.", "The hull is built from a list of measured and predicted phases of these elements, in the same method. Most of those were relaxed by a learned potential and then loosely by DFT, which in a few left the potential's cell as it was.", "In our tests the cohesive energies of 22 transition metals missed by 0.4 eV per atom on average, and a compound carries its elements' errors in proportion.", "The states at the Fermi level are averaged over about 0.1 eV.", "A label such as Pd1 counts that element's sites, in the structure's order.", "Our list of phases has no other structure of this formula, so none was compared.", "r²SCAN puts the magnetic metals Cr, Fe and Co too low in energy beside many of their compounds, so one that has been made can seem unstable, most of all where that element is among its competing phases. In our tests, the formation energies of CoSb, Co₂P, Zr₂Co, HfCo₂, FeGe, FeSi and Cr₃Si lay about 0.1 to 0.2 eV per atom above measured ones, but those of Pt's alloys with Cr or Fe (CrPt₃, FePt, FePt₃ and Fe₃Pt) lay about as far below.", "r²SCAN can give a metal moments that are too large, or that the real one lacks, and can choose the wrong order."], "structure": {"cell": {"a": 3.963, "c": 11.877}, "sites": [["Cr", "1a", 0, 0, 0], ["Pd", "1c", 0.5, 0.5, 0], ["Pd", "2e", 0, 0.5, 0.5], ["Pd", "2h", 0.5, 0.5, 0.3286], ["Pd", "4i", 0, 0.5, 0.1591], ["In", "2g", 0, 0, 0.3309]], "relaxed_in": "r²SCAN", "before_relaxation": {"source": "a calculated one from the Alexandria database", "space_group": "P4/mmm", "cell": {"a": 3.989, "c": 12}, "sites": [["Cr", "1a", 0, 0, 0], ["Pd", "1c", 0.5, 0.5, 0], ["Pd", "2e", 0, 0.5, 0.5], ["Pd", "2h", 0.5, 0.5, 0.3281], ["Pd", "4i", 0, 0.5, 0.1577], ["In", "2g", 0, 0, 0.3311]]}}, "values": {"formation_energy_eV_per_atom": -0.37, "energy_above_hull_meV_per_atom": 19, "cohesive_energy_eV_per_atom": 4.14, "band_gap_eV": 0.0, "states_at_fermi_level_per_eV_per_atom": 0.77, "unenhanced_sommerfeld_coefficient_mJ_per_K2_per_mol_of_atoms": 1.81, "density_g_per_cm3": 11.03, "volume_Å3_per_atom": 15.55, "magnetic_order": "antiferromagnetic", "kind_of_order_is_decided_in_this_method": true, "net_moment_μB_per_formula_unit": 0.0, "dimensions_of_bonding": 3, "is_polar": false, "nearest_neighbours_Å": {"Cr–Pd": 2.74, "Pd–Pd": 2.74, "Pd–In": 2.8}, "neighbours": {"Cr": "12 Pd (8 at 2.74 and 4 at 2.80 Å) [cuboctahedron]", "Pd1": "8 Pd at 2.74 Å and 4 Cr at 2.80 Å [cuboctahedron]", "Pd2": "8 Pd (4 at 2.80 and 4 at 2.84 Å) and 4 In at 2.82 Å [cuboctahedron]", "Pd3": "4 In at 2.80 Å and 8 Pd (4 at 2.83 and 4 at 2.84 Å) [cuboctahedron]", "Pd4": "2 Cr at 2.74 Å, 8 Pd (2 at 2.74, 4 at 2.80 and 2 at 2.83 Å) and 2 In at 2.84 Å [cuboctahedron]", "In": "12 Pd (4 at 2.80, 4 at 2.82 and 4 at 2.84 Å) [cuboctahedron]"}, "shortest_distances_of_other_pairs_Å": {"Cr–In": 3.93, "Cr–Cr": 3.96, "In–In": 3.96}, "lowest_mixture_of_other_formulas": [{"formula": "Pd3In", "space_group": "I4/mmm", "share_of_atoms": 0.667, "formation_energy_eV_per_atom": -0.503, "structure_is_from": "the Materials Project"}, {"formula": "CrPd3", "space_group": "Pm-3m", "share_of_atoms": 0.333, "formation_energy_eV_per_atom": -0.161, "structure_is_from": "the Materials Project"}], "energy_above_that_mixture_meV_per_atom": 19}, "notes_on_the_results": {"notes": ["The formation energy is relative to antiferromagnetic bcc Cr, fcc Pd (ferromagnetic in r²SCAN, unlike the real metal; the moments lower that metal by about 10 meV per Pd atom) and tetragonal In."]}, "run_times": {"relaxation_and_ground_state": ["The learned potential PET-OMat, first guess at the structure, which DFT may not use (12 atoms): 10 s on 4 vCPUs (Intel Xeon).", "r²SCAN single point, 5 runs (12 atoms, spin-polarised): from 13 s (50 k-points) to 30 s (256 k-points, light settings) on 4 vCPUs (AMD EPYC), summing to 1.9 min.", "r²SCAN single point, 7 runs (spin-polarised): from 13 s (24 atoms, 100 k-points, light settings) to 32 s (24 atoms, 294 k-points) on 16 vCPUs (AMD EPYC), summing to 2.3 min.", "r²SCAN relaxation (12 atoms, 196 k-points, spin-polarised, 5 steps): 17 s on 16 vCPUs (AMD EPYC).", "r²SCAN single point with band energies (24 atoms, 294 k-points, bands at 72 k-points, spin-polarised): 69 s on 16 vCPUs (AMD EPYC).", "Together these used 68 vCPU-minutes."]}}